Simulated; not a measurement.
{"formula": "CaAg2As2", "space_group": "I4/mmm", "property": "plasma frequency and Fermi velocity", "method": {"name": "r²SCAN", "program": "The DFT code and BoltzTraP2 26.3.1", "known_error": "In our tests on 28 metals, its plasma frequencies missed the measured ones by 13% in the median and were mostly too high, most of all in the magnets Fe and FeSn, at 1.7 and 2.6 times the measured."}, "notes": ["BoltzTraP2 interpolated the bands from 525 irreducible k-points. The sums over the Fermi surface are at 300 K, without spin–orbit coupling. The plasma frequency is Drude's, unscreened. All electrons are taken to have one mean free path λ, which isn't calculated. Correlations that make electrons heavier are left out."], "values": {"plasma_frequency_eV": 3.82, "rms_fermi_velocity_1e5_m_per_s": 5.5, "resistivity_times_mean_free_path_1e-16_ohm_m2": 19.8, "lowest_plasma_frequency_eV": 3.48, "highest_plasma_frequency_eV": 4.42, "resistivity_times_mean_free_path_along_best_axis_1e-16_ohm_m2": 14.4, "resistivity_times_mean_free_path_along_worst_axis_1e-16_ohm_m2": 24.5}, "structure": {"cell": {"a": 4.213, "c": 11.916}, "sites": [["Ca", "2a", 0, 0, 0], ["Ag", "4d", 0, 0.5, 0.25], ["As", "4e", 0, 0, 0.3934]], "relaxed_in": "r²SCAN", "starting_structure": "a calculated one from the Alexandria database"}, "ground_state": {"method": "r²SCAN", "program": "dft", "energy_above_hull_meV_per_atom": 90, "magnetic_order": "none"}, "notes_on_the_results": {"notes": ["The plasma frequency is 3.48 eV in the ab plane and 4.42 along c, with a root mean square of 3.82. On their own k-mesh, these sums have 0.39 states per eV and atom at the Fermi level.", "The resistivity times λ is 24.5 × 10⁻¹⁶ Ω m² in the ab plane and 14.4 along c, with a harmonic mean of 19.8."]}, "run_times": {"this_property": ["r²SCAN single point with band energies, 4 runs (5 atoms, 400 k-points): from 6 s (bands at 87 k-points) to 27 s (bands at 320 k-points) on 4 vCPUs, summing to 74 s.", "r²SCAN single point with band energies (5 atoms, 400 k-points, bands at 525 k-points): 8 s on 16 vCPUs (Intel Xeon).", "BoltzTraP2, band interpolation and Boltzmann transport, 3 runs (5 atoms, 3 bands): from 7 s (87 irreducible k-points) to 8 s (525 irreducible k-points) on 4 vCPUs (AMD EPYC), summing to 22 s.", "Together these used 8.5 vCPU-minutes."]}}